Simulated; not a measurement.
{"formula": "Zn3Al2Te6", "space_group": "R3", "property": "Seebeck coefficient against doping and temperature", "of": {"carriers": "holes"}, "method": {"name": "Boltzmann equation at a constant relaxation time, on r²SCAN's bands with spin–orbit coupling and without rVV10", "program": "The DFT code and BoltzTraP2 26.3.1", "known_error": "In our only tests with gaps over 1 eV in r²SCAN, on three oxides and TiCoSb, whose gaps reach 2.2 eV, it fell short of all 14 measured coefficients, typically by a third."}, "notes": ["BoltzTraP2 interpolated the bands from 422 k-points that symmetry leaves distinct, and misses further points near the edges by about 3 meV.", "Each mass is that of one parabolic band with as many holes and the same conductivity or Seebeck coefficient.", "The values without an axis are for grains of all orientations side by side.", "While one sign of carrier conducts, the coefficient depends on how the relaxation time changes with energy, and not on its length. The second set of values has scattering in proportion to the density of states, which in doped crystals missed measurements by more, nearly always falling short, and sometimes had the wrong sign.", "The highest power factor is sought among the dopings of 10¹⁷ to 10²¹ per cm³ that give the coefficient the carriers' own sign, and leave the Fermi level within 0.5 eV of the gap.", "Doping only moves the Fermi level in the static crystal's bands, which is crude at 10²¹ per cm³. Phonon drag and polarons are left out, and whether the crystal can be so doped or so heated isn't calculated.", "The remaining notes are on the crystal's structure and ground state.", "The gap in r²SCAN+rVV10 is typically 20 to 30% too narrow, by our tests.", "With spin–orbit coupling a gap in r²SCAN+rVV10 is usually too narrow, so it needn't be nearer the real one than the gap without."], "caution": "Some of these results are doubtful; see the notes after them.", "values": {"net_doping_per_cm3": [1e+18, 1e+19, 1e+20, 1e+21], "seebeck_coefficient_microvolt_per_K": {"300 K": [521, 325, 141, 34], "600 K": [605, 407, 215, 66], "900 K": [654, 456, 261, 93]}, "seebeck_coefficient_with_scattering_by_density_of_states_microvolt_per_K": {"300 K": [476, 282, 110, 11], "600 K": [560, 362, 172, 25], "900 K": [604, 406, 212, 43]}, "seebeck_coefficient_by_axis_microvolt_per_K": {"a": {"300 K": [534, 336, 148, 35], "600 K": [614, 416, 221, 67], "900 K": [660, 462, 266, 94]}, "c": {"300 K": [510, 314, 134, 32], "600 K": [596, 398, 207, 64], "900 K": [647, 449, 255, 92]}}, "conductivity_over_relaxation_time_1e18_per_ohm_m_s": {"300 K": [0.033, 0.33, 3.4, 30], "600 K": [0.033, 0.33, 3.3, 29], "900 K": [0.032, 0.32, 3.2, 27]}, "conductivity_over_relaxation_time_by_axis_1e18_per_ohm_m_s": {"a": {"300 K": [0.024, 0.24, 2.6, 26], "600 K": [0.026, 0.26, 2.7, 25], "900 K": [0.026, 0.26, 2.6, 23]}, "c": {"300 K": [0.051, 0.51, 4.9, 39], "600 K": [0.047, 0.47, 4.6, 37], "900 K": [0.044, 0.44, 4.3, 35]}}, "undoped_seebeck_coefficient_microvolt_per_K": {"900 K": -217}, "undoped_seebeck_coefficient_with_scattering_by_density_of_states_microvolt_per_K": {"900 K": 481}, "undoped_seebeck_coefficient_by_axis_microvolt_per_K": {"a": {"900 K": -464}, "c": {"900 K": 356}}, "undoped_conductivity_over_relaxation_time_1e18_per_ohm_m_s": {"900 K": 0.00011}, "undoped_conductivity_over_relaxation_time_by_axis_1e18_per_ohm_m_s": {"a": {"900 K": 0.00012}, "c": {"900 K": 0.0001}}, "undoped_carriers_of_each_sign_per_cm3": {"900 K": 1500000000000000.0}, "fermi_level_below_the_valence_band_top_eV": {"300 K": [-0.09, -0.03, 0.05, 0.29], "600 K": [-0.24, -0.11, 0.02, 0.28], "900 K": [-0.4, -0.22, -0.03, 0.26]}, "conductivity_mass_in_electron_masses": {"300 K": [0.86, 0.85, 0.83, 0.94], "600 K": [0.85, 0.85, 0.85, 0.97], "900 K": [0.88, 0.89, 0.89, 1.0]}, "seebeck_mass_in_electron_masses": {"300 K": [1.2, 1.2, 1.2, 1.1], "600 K": [1.2, 1.2, 1.2, 1.1], "900 K": [1.2, 1.2, 1.2, 1.1]}, "highest_power_factor_over_relaxation_time_1e10_W_per_m_K2_s": {"300 K": 6.8, "600 K": 17, "900 K": 28}, "doping_at_that_power_factor_per_cm3": {"300 K": 1e+20, "600 K": 3e+20, "900 K": 4e+20}, "seebeck_coefficient_at_that_power_factor_microvolt_per_K": {"300 K": 139, "600 K": 145, "900 K": 153}, "gap_of_these_bands_eV": 1.9}, "structure": {"cell": {"a": 7.369, "c": 20.896}, "sites": [["Zn", "9b", 0.0055, 0.3155, 0], ["Al", "3a", 0, 0, 0.1639], ["Al", "3a", 0, 0, 0.4994], ["Te", "3a", 0, 0, 0.2908], ["Te", "3a", 0, 0, 0.6264], ["Te", "3a", 0, 0, 0.9464], ["Te", "9b", 0.0126, 0.3449, 0.4595]], "relaxed_in": "r²SCAN+rVV10", "starting_structure": "a calculated one, made by putting other elements into a structure from the Materials Project or the Crystallography Open Database and relaxing it with the learned potential PET-OMat"}, "ground_state": {"method": "r²SCAN+rVV10", "program": "dft", "energy_above_hull_meV_per_atom": 19, "magnetic_order": "none"}, "notes_on_the_results": {"notes": ["The bands have a gap of 1.90 eV, against a gap of 2.18 eV without spin–orbit coupling.", "Within 0.3 eV of their top, the valence bands have maxima at Γ (one valley, shared by 2 bands).", "The undoped values hang on the gap, and the coefficient above all on the assumption that electrons and holes have the same relaxation time. At 900 K the two sets disagree even in its sign, so the bands alone don't settle it. At 900 K they hold only for a perfect crystal, since a real one's defects can outnumber so few carriers. At 900 K the coefficient can be tens of μV/K off, since the sums count no state over 18 kT from the Fermi level. At 300 and 600 K the gap is too wide for the sums to give them."]}, "run_times": {"this_property": ["r²SCAN single point, 2 runs (11 atoms): 10 s (3×3×3 k-mesh) and 20 s (5×5×5 k-mesh) on 4 vCPUs (AMD EPYC).", "r²SCAN single point with band energies, 3 runs (11 atoms, 3×3×3 k-mesh): from 16 s (bands at 18 k-points) to 32 s (bands at 50 k-points) on 4 vCPUs (AMD EPYC), summing to 64 s.", "r²SCAN+SOC single point with band energies, 4 runs (11 atoms, 3×3×3 k-mesh): from 5 s (bands at 3 k-points) to 2.1 min (bands at 170 k-points) on 16 vCPUs, summing to 3.7 min.", "BoltzTraP2, band interpolation and Boltzmann transport (11 atoms, 18 bands, 422 irreducible k-points): 18 s on 4 vCPUs (Intel Xeon).", "BoltzTraP2, band interpolation and search for valleys (11 atoms, 18 bands, 422 irreducible k-points): 13 s on 4 vCPUs (Intel Xeon).", "Together these used 67 vCPU-minutes."]}}